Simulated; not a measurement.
{"formula": "SnGeS2", "space_group": "Pmn2_1", "property": "orbital make-up of the electronic states", "method": {"name": "r²SCAN+rVV10, with Löwdin's projections of the states", "program": "our DFT code", "known_error": "In our tests on 61 crystals, our DFT code and VASP agreed within 0.05 eV on a centre and 1 point on a share nine times in ten, but another choice of orbitals often changes a share by 10 to 60% of itself, and typically moves a centre by 0.1 eV, or by 0.3 for an early metal's d and 0.7 for a metal's p."}, "notes": ["Our DFT code projects the states on free atoms' orbitals, made orthogonal by Löwdin's method, and our own script averages over energy, so counts and shares are approximate.", "A shell's centre is the mean energy of the middle 80% of its filled states, over all its element's atoms, and its marks are the means around their 10% and 90% points. Its count includes its share of the bonds, so a formally empty shell has one too.", "Energies are from the valence-band top, and states are counted down to −17 eV. A shell may have gaps between its marks, so its centre is a mean and needn't be a level. Weight in a distant band can pull a mark far out, and the centre too.", "The shares of the highest filled and the lowest empty state are means over any states that are degenerate with them. Those within 0.3 eV can differ, since a flatter band nearby can outweigh that state.", "The rest of the states lies in shells that aren't named, such as most elements' outer s, or in no orbital, as between the atoms.", "These states are calculated without spin–orbit coupling, which would split Sn 5p."], "caution": "The crystal's structure or ground state is in some doubt; see the notes after the results.", "structure": {"cell": {"a": 3.787, "b": 10.806, "c": 4.441}, "sites": [["Sn", "2a", 0, 0.1382, 0], ["Ge", "2a", 0, 0.6217, 0.242], ["S", "2a", 0, 0.4054, 0.3924], ["S", "2a", 0, 0.8975, 0.8962]], "relaxed_in": "r²SCAN+rVV10", "starting_structure": "a calculated one from the Open Quantum Materials Database"}, "values": {"filled_shells": {"Sn 5s": {"electrons_per_atom": 1.8, "centre_eV": -5.6, "lower_mark_eV": -10.0, "upper_mark_eV": -0.8}, "Sn 5p": {"electrons_per_atom": 1.8, "centre_eV": null, "lower_mark_eV": null, "upper_mark_eV": -1.1}, "Ge 4s": {"electrons_per_atom": 1.8, "centre_eV": -7.09, "lower_mark_eV": -11.8, "upper_mark_eV": -1.3}, "Ge 4p": {"electrons_per_atom": 2.0, "centre_eV": null, "lower_mark_eV": null, "upper_mark_eV": -1.5}, "S 3p": {"electrons_per_atom": 4.5, "centre_eV": -3.45, "lower_mark_eV": -7.1, "upper_mark_eV": -1.2}}, "shares_within_0.3_eV_of_the_valence_band_top_percent": {"S 3p": 51, "Sn 5s": 22, "Sn 5p": 11, "Ge 4s": 10, "Ge 4p": 2, "the rest": 4}, "shares_within_0.3_eV_of_the_conduction_band_bottom_percent": {"Sn 5p": 38, "Ge 4p": 20, "S 3p": 16, "Ge 4s": 6, "Sn 5s": 3, "the rest": 17}, "shares_of_the_highest_filled_state_percent": {"S 3p": 57, "Sn 5s": 23, "Sn 5p": 8, "Ge 4s": 8, "Ge 4p": 1, "the rest": 3}, "shares_of_the_lowest_empty_state_percent": {"Sn 5p": 42, "Ge 4p": 22, "S 3p": 12, "Ge 4s": 3, "the rest": 20}}, "ground_state": {"method": "r²SCAN+rVV10", "program": "our DFT code", "energy_above_hull_meV_per_atom": 24, "magnetic_order": "none"}, "notes_on_the_results": {"notes": ["Part of Sn 5p lies far down, among the s bands, which pull its lower mark down to −13.2 eV, and can pull its centre too, which comes out at −4.56 eV, so neither is given as a value.", "Part of Ge 4p lies far down, among the s bands, which pull its lower mark down to −13.0 eV, and can pull its centre too, which comes out at −4.66 eV, so neither is given as a value.", "The remaining notes are on the crystal's structure and ground state.", "At its size, the gap in r²SCAN+rVV10 is typically 20 to 40% too narrow, by our tests, and can be under half the real one."]}, "run_times": {"this_property": ["Our DFT code, r²SCAN+rVV10 single point with density of states (8 atoms, 126 k-points, 975-point k-mesh for the density of states): 23 s on 16 vCPUs (AMD EPYC)."]}}